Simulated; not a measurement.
{"material": "amorphous Co₅₀Ta₅₀", "nominal_atomic_percent": {"Co": 50.0, "Ta": 50.0}, "how_its_cells_were_made": "The learned potential PET-OMat-S 1.0 cooled 4 melts of about 100 atoms (starting temperature 2200 to 2400 K) at 17 to 19 K/ps, with its pressure corrected to DFT's, to 45% of their starting temperature, and then to 300 K in a few ps. VASP, in r²SCAN at one k-point, with collinear spin from a ferromagnetic start, then relaxed each glass's atoms and volume at 0 K. So fast a quench leaves more disorder than a real glass has, and the composition may really crystallise or unmix.", "cell": "Number 2 of 4. One cell's values scatter about the glass's.", "atoms_in_the_cell": {"Co": 50, "Ta": 50}, "structure": {"method": "A learned potential's quench, relaxed in r²SCAN by VASP.", "cubic_cell_side_angstrom": 11.268, "positions_angstrom": {"Co": [[8.62, 0.09, 5.6], [7.47, 7.97, 10.5], [0.49, 10.83, 6.28], [8.94, 9.58, 9.05], [6.46, 10.39, 4.98], [3.04, 8.15, 5.01], [10.0, 11.24, 7.76], [5.25, 1.7, 5.16], [0.35, 2.23, 10.76], [9.71, 2.11, 8.75], [7.98, 6.05, 3.99], [1.49, 5.35, 2.06], [3.78, 3.92, 4.86], [7.85, 0.68, 8.23], [2.66, 9.06, 9.88], [9.59, 7.86, 3.16], [0.76, 1.21, 4.67], [5.09, 6.03, 7.8], [6.32, 6.0, 0.24], [8.07, 10.22, 0.34], [4.13, 10.49, 5.17], [10.08, 5.89, 9.91], [2.41, 3.64, 7.34], [1.57, 0.26, 10.05], [2.12, 2.98, 1.1], [10.92, 3.5, 1.65], [2.74, 7.72, 7.97], [10.0, 6.43, 5.74], [7.41, 9.8, 7.14], [4.75, 7.18, 1.42], [6.42, 3.9, 4.75], [9.83, 9.31, 6.55], [7.56, 3.25, 8.83], [7.98, 1.4, 10.5], [11.11, 6.76, 1.05], [10.12, 1.94, 6.34], [4.42, 2.43, 0.23], [5.0, 11.17, 3.08], [5.08, 4.41, 9.76], [5.27, 6.23, 5.11], [4.68, 9.34, 8.67], [1.23, 6.08, 4.71], [10.26, 10.01, 1.65], [6.88, 7.85, 8.22], [3.43, 1.41, 8.02], [3.19, 8.89, 2.49], [0.41, 3.8, 8.83], [0.81, 7.39, 9.95], [8.98, 4.12, 5.2], [2.9, 5.46, 9.16]], "Ta": [[0.9, 4.87, 10.99], [1.99, 10.44, 4.0], [0.35, 9.5, 8.7], [9.03, 1.18, 1.53], [9.35, 7.39, 8.03], [2.7, 10.25, 7.18], [8.78, 5.74, 0.89], [2.48, 7.33, 0.54], [3.33, 6.21, 3.29], [5.48, 0.2, 7.15], [9.92, 8.39, 11.0], [7.62, 2.43, 6.52], [9.56, 4.45, 7.7], [0.79, 1.41, 7.99], [2.75, 2.89, 9.79], [0.68, 8.3, 5.9], [4.72, 2.81, 2.83], [2.9, 1.62, 5.61], [9.46, 3.46, 10.76], [5.1, 9.46, 0.8], [6.15, 0.77, 0.93], [1.26, 9.8, 0.6], [5.71, 1.91, 9.42], [4.84, 7.23, 9.9], [3.85, 4.82, 0.65], [10.49, 5.32, 3.41], [10.31, 10.28, 4.11], [1.74, 3.38, 3.45], [7.67, 10.21, 2.78], [0.68, 6.07, 7.85], [6.64, 10.34, 9.69], [0.5, 0.99, 1.83], [8.06, 8.33, 5.14], [8.18, 3.67, 2.68], [6.01, 5.41, 2.7], [0.83, 7.98, 2.97], [7.51, 7.85, 1.78], [3.23, 0.6, 1.6], [10.18, 0.11, 10.37], [7.4, 5.57, 9.4], [4.97, 3.61, 7.13], [10.17, 2.34, 3.91], [7.3, 5.68, 6.48], [0.47, 3.92, 5.86], [5.39, 8.46, 3.66], [7.17, 1.36, 3.8], [3.95, 11.18, 10.09], [3.12, 5.87, 6.33], [6.64, 3.6, 0.43], [5.14, 8.37, 6.54]]}}, "density": {"method": "The volume that VASP's r²SCAN gave after the learned potential's quench.", "known_error": "Against 31 measured amorphous metals it was 3% high on average, and its root-mean-square error in a change was 9%.", "g_per_cm3": 13.9}}